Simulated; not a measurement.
{"material": "amorphous SiO₂/largely crystalline HfO₂ with an oxide layer of Pm, at 3.6×10¹⁴ cations/cm²", "family": "thinner and thicker dipole layers between amorphous silica and largely crystalline hafnia", "design": {"dopant": "Pm", "codopant": null, "share": 50, "cations": 4}, "added_cations_1e14_per_cm2": {"Pm": 3.63}, "method": "Learned potentials made this structure. NEP89 quenched the two films, and PET-MAD relaxed them, and then, with every mass set to 25 u, melted the middle of the stack at 5000 K, held it at 3200 K for 4.5 ps, cooled it to 1400 K in 9 ps and then to 100 K, and relaxed it. r²SCAN in our DFT code at 500 eV (PAW, Γ point, dipole correction) then relaxed it for up to 12 steps, towards 0.12 eV/Å. Atoms tagged 0 stayed where the potentials put them, and those tagged 2 moved as one body. The undoped stacks' and crystalline oxides' values were calculated beforehand in our DFT code, with the same PAW files. A threshold shift is the vacuum step of a blank, which is the same stack with a layer of HfO₂, less this stack's. The learned potential is poor for open 4f shells, so it melted La in place of Pm, and only the DFT relaxation tells the two apart. There Pm is trivalent, with its 4f electrons held in the core, so their levels are left out of the gap. The blank's layer has as many cations as this one. What HSE06 adds to the blank is taken from a blank with eight. No cell was tested for whether bonds still join the silica to the hafnia.", "check_against_measurements": "At this dose the method failed its check. With La, Al and Y, mean shifts from the blank were 0.165 V off, where predicting no shift gives 0.166, though the three came out in the measured order. From the stack with no layer, which wasn't the check's zero, they were 0.05 V off. The measured values were interpolated or scaled from other doses, and the other elements and quantities are unchecked at this one. No measured shift was compared for Pm.", "limits": "There is no silicon channel, gate metal or fixed charge, and the layer was put at the interface by hand. The potentials have no explicit long-range electrostatics. PET-MAD's energies favour large dipoles more than r²SCAN's do, so it probably exaggerates differences between layers. The slab's free faces can set its gap. The melt's height is fixed by an assumed volume for each oxide, which the added thickness mostly repeats.", "note": "This is one small glass. Its step scatters from glass to glass by 0.6 to 1.2 V, depending on the layer, so only the mean of many is a prediction. A state's shares are as our DFT code divides it among the atoms, and another division would give other shares.", "caution": "Some of these results are doubtful; see the notes after them.", "zero_of_the_shifts": "The blank only adds HfO₂ to HfO₂, which should shift nothing, yet its vacuum step lies 0.21 ± 0.05 V from that of the stack with no layer, for an unknown cause. So the zero of these shifts is unsure by about that much, and those from the blank were mostly more negative than the measured ones.", "threshold_shift_of_all_cells_V": {"mean": -0.421, "standard_error": 0.082, "cells": 128, "mean_from_the_stack_with_no_layer": -0.207}, "r2SCAN": {"vacuum_step_hafnia_less_silica_eV": -2.227, "slab_gap_eV": 3.612, "highest_filled_state_shares": {"O": 0.96, "Si": 0.04, "Hf": 0.0, "Pm": 0.0}, "lowest_empty_state_shares": {"O": 0.43, "Si": 0.0, "Hf": 0.56, "Pm": 0.01}, "threshold_shift_V": 0.271, "largest_force_left_eV_per_angstrom": 0.066, "dopants": {"Pm": {"effective_coordination_number": 5.68, "oxygen_bond_angstrom": 2.385, "share_of_its_oxygens_on_Si": 0.48, "share_of_its_oxygens_on_Hf": 0.52}}, "Si_O_Si_bridges": 43, "oxygens_on_one_Si": 11, "O_O_bonds": 0}, "structure_from_the_learned_potentials": {"cell_angstrom": [10.5, 10.5, 28.0], "elements": "O O O O O Si O Si O O O O Si O Si O Si O Si O O O O Si O Si Si Si O Si O O O Si O Si Si O Si Si O O Si O O Si O Si O O O O O O O Si Si O O O O Si O O O O O O Si O O Si O O O O Hf O Hf Hf Hf Hf O O O O O O O Hf O O O O O O Hf O Hf Hf O O O O O O Hf O O O O Hf O Hf O O O Hf O Hf O O O O Hf O O O O O Hf Hf Hf O O Hf Hf O O Hf O Hf Hf Hf Pm O O O O O Pm O Pm Pm", "tags": "1110100010101001100111111110100100011111110100100011001110100000010000101121112222212122212111212212111121221121212122222211221222121111121121121111111111", "positions_angstrom": [[3.344, 0.892, 11.65], [2.809, 8.075, 10.155], [7.425, 10.014, 13.476], [7.817, 4.798, 8.005], [10.443, 3.886, 12.116], [1.522, 1.25, 6.254], [5.402, 3.393, 7.748], [4.64, 0.647, 6.385], [4.689, 1.876, 15.943], [2.52, 8.545, 5.434], [4.152, 4.713, 9.769], [1.077, 5.396, 6.735], [5.508, 0.63, 9.532], [9.558, 6.74, 7.966], [8.636, 4.002, 6.849], [0.743, 1.436, 12.607], [3.348, 9.799, 10.835], [3.071, 0.876, 6.14], [10.462, 2.067, 8.608], [4.948, 9.862, 10.407], [9.61, 1.3, 16.155], [7.869, 6.612, 10.129], [7.767, 2.749, 17.327], [0.151, 4.986, 10.952], [8.883, 1.846, 11.322], [8.011, 1.608, 16.201], [5.631, 2.551, 14.725], [1.106, 8.886, 6.152], [8.14, 7.785, 12.601], [4.436, 5.568, 5.753], [0.708, 10.421, 5.691], [9.469, 0.84, 8.993], [4.964, 9.688, 5.752], [10.241, 6.297, 6.547], [1.336, 2.779, 5.649], [8.671, 9.342, 12.703], [3.307, 4.906, 11.127], [7.099, 0.514, 9.629], [4.339, 2.152, 11.744], [8.545, 0.622, 10.289], [3.696, 6.058, 12.123], [9.698, 4.826, 9.679], [2.011, 4.146, 6.281], [8.886, 9.792, 11.164], [1.316, 8.785, 7.778], [4.153, 4.334, 8.233], [5.217, 2.026, 10.395], [5.995, 3.208, 6.224], [0.04, 7.7, 5.769], [4.352, 5.691, 7.374], [1.725, 5.25, 10.717], [10.093, 6.421, 11.572], [7.597, 3.036, 6.118], [9.241, 5.176, 5.879], [2.679, 10.287, 9.394], [10.432, 2.332, 11.586], [8.414, 6.48, 11.678], [9.753, 3.099, 7.59], [7.84, 5.299, 12.56], [5.626, 4.54, 5.359], [3.855, 8.33, 7.673], [4.02, 8.399, 6.043], [4.667, 7.1, 5.307], [5.421, 1.825, 5.62], [1.115, 1.322, 7.799], [5.023, 2.079, 13.261], [2.792, 3.655, 7.634], [5.012, 0.698, 7.97], [2.661, 8.774, 8.695], [3.067, 4.83, 5.239], [3.393, 3.451, 11.845], [8.626, 5.834, 8.935], [3.891, 9.592, 17.395], [5.54, 6.201, 19.156], [2.17, 2.039, 22.76], [4.653, 9.791, 14.755], [4.076, 8.061, 18.845], [6.188, 8.51, 18.329], [7.419, 8.437, 22.333], [2.168, 5.85, 21.237], [0.419, 8.438, 22.335], [0.419, 3.186, 22.335], [7.419, 6.964, 20.945], [9.136, 0.655, 19.079], [0.418, 9.688, 20.75], [0.058, 6.816, 14.428], [0.42, 1.715, 20.945], [5.67, 7.292, 22.759], [0.42, 4.438, 20.752], [6.583, 9.328, 15.099], [9.167, 9.731, 22.706], [8.754, 8.437, 18.782], [2.099, 5.619, 19.164], [3.996, 3.11, 18.324], [9.168, 2.039, 22.758], [0.133, 3.106, 18.214], [3.92, 8.436, 22.336], [7.418, 1.714, 20.944], [4.155, 1.138, 17.788], [5.668, 5.85, 21.237], [5.738, 7.498, 15.252], [2.143, 1.268, 18.467], [7.355, 5.554, 17.181], [8.358, 8.239, 15.607], [2.168, 7.29, 22.761], [2.73, 6.542, 14.831], [5.668, 0.601, 21.234], [9.169, 7.29, 22.76], [3.801, 6.973, 17.25], [2.172, 8.367, 19.206], [3.917, 4.436, 20.754], [0.347, 7.949, 18.78], [7.418, 9.687, 20.749], [3.701, 8.223, 15.631], [3.917, 9.686, 20.752], [0.573, 7.08, 16.999], [2.166, 9.732, 22.709], [2.168, 0.601, 21.235], [0.419, 6.965, 20.946], [9.169, 0.602, 21.234], [5.669, 2.041, 22.759], [5.668, 4.482, 22.711], [5.686, 0.638, 19.033], [9.223, 5.874, 19.06], [7.419, 3.186, 22.335], [3.919, 1.714, 20.946], [2.827, 9.256, 12.318], [3.918, 6.963, 20.949], [7.416, 4.437, 20.752], [2.166, 4.481, 22.712], [9.025, 4.271, 17.706], [9.169, 5.851, 21.236], [7.388, 6.878, 18.662], [2.232, 4.286, 16.749], [7.172, 1.966, 14.863], [0.163, 0.997, 17.876], [2.074, 3.756, 18.651], [9.168, 4.48, 22.708], [0.248, 9.547, 17.382], [7.426, 10.052, 18.648], [5.669, 9.732, 22.708], [1.153, 5.689, 15.763], [10.366, 8.57, 15.418], [3.919, 3.186, 22.336], [2.413, 0.508, 13.786], [5.732, 4.141, 14.988], [10.034, 9.412, 13.586], [9.764, 4.737, 15.989], [7.277, 0.164, 16.661], [0.552, 2.569, 10.049], [4.831, 4.875, 17.022], [1.891, 9.099, 15.054], [1.852, 7.256, 12.543], [7.752, 5.978, 14.712]]}, "structure_after_r2SCAN": {"cell_angstrom": [10.5, 10.5, 28.0], "elements": "O O O O O Si O Si O O O O Si O Si O Si O Si O O O O Si O Si Si Si O Si O O O Si O Si Si O Si Si O O Si O O Si O Si O O O O O O O Si Si O O O O Si O O O O O O Si O O Si O O O O Hf O Hf Hf Hf Hf O O O O O O O Hf O O O O O O Hf O Hf Hf O O O O O O Hf O O O O Hf O Hf O O O Hf O Hf O O O O Hf O O O O O Hf Hf Hf O O Hf Hf O O Hf O Hf Hf Hf Pm O O O O O Pm O Pm Pm", "tags": "1110100010101001100111111110100100011111110100100011001110100000010000101121112222212122212111212212111121221121212122222211221222121111121121121111111111", "positions_angstrom": [[3.098, 0.91, 11.54], [2.788, 8.095, 10.169], [6.889, 10.003, 13.232], [7.817, 4.798, 8.005], [10.446, 3.956, 12.109], [1.522, 1.25, 6.254], [5.402, 3.393, 7.748], [4.64, 0.647, 6.385], [4.188, 1.963, 15.732], [2.52, 8.545, 5.434], [4.1, 4.797, 9.753], [1.077, 5.396, 6.735], [5.426, 0.73, 9.536], [9.558, 6.74, 7.966], [8.636, 4.002, 6.849], [0.695, 1.543, 12.706], [3.308, 9.82, 10.822], [3.071, 0.876, 6.14], [10.462, 2.067, 8.608], [4.928, 9.964, 10.458], [9.156, 1.366, 15.946], [7.816, 6.618, 10.084], [7.304, 2.814, 17.1], [0.079, 5.06, 10.948], [8.886, 1.882, 11.343], [7.563, 1.668, 15.985], [5.198, 2.651, 14.593], [1.106, 8.886, 6.152], [7.884, 7.807, 12.513], [4.436, 5.568, 5.753], [0.708, 10.421, 5.691], [9.436, 0.864, 8.992], [4.964, 9.688, 5.752], [10.241, 6.297, 6.547], [1.336, 2.779, 5.649], [8.24, 9.411, 12.565], [3.183, 4.998, 11.059], [7.01, 0.831, 9.63], [4.013, 2.223, 11.601], [8.463, 0.736, 10.259], [3.578, 6.074, 12.131], [9.654, 4.805, 9.686], [2.011, 4.146, 6.281], [8.585, 9.823, 11.047], [1.316, 8.785, 7.778], [4.153, 4.334, 8.233], [4.965, 2.12, 10.318], [5.995, 3.208, 6.224], [0.04, 7.7, 5.769], [4.352, 5.691, 7.374], [1.622, 5.436, 10.648], [9.98, 6.483, 11.544], [7.597, 3.036, 6.118], [9.241, 5.176, 5.879], [2.691, 10.284, 9.349], [10.429, 2.382, 11.609], [8.294, 6.5, 11.651], [9.753, 3.099, 7.59], [7.714, 5.305, 12.508], [5.626, 4.54, 5.359], [3.855, 8.33, 7.673], [4.02, 8.399, 6.043], [4.667, 7.1, 5.307], [5.421, 1.825, 5.62], [1.115, 1.322, 7.799], [4.599, 2.154, 13.153], [2.792, 3.655, 7.634], [5.012, 0.698, 7.97], [2.661, 8.774, 8.695], [3.067, 4.83, 5.239], [3.06, 3.504, 11.669], [8.626, 5.834, 8.935], [3.309, 9.706, 17.254], [4.976, 6.244, 18.897], [1.571, 2.104, 22.501], [4.298, 9.896, 14.741], [3.481, 8.175, 18.636], [5.636, 8.57, 18.01], [6.821, 8.502, 22.074], [1.569, 5.915, 20.979], [-0.18, 8.503, 22.077], [-0.179, 3.251, 22.076], [6.821, 7.029, 20.686], [8.557, 0.74, 18.835], [-0.18, 9.753, 20.492], [-0.189, 7.069, 14.121], [-0.179, 1.78, 20.686], [5.072, 7.357, 22.5], [-0.179, 4.503, 20.494], [6.206, 9.323, 14.917], [8.568, 9.796, 22.447], [8.194, 8.488, 18.565], [1.477, 5.693, 18.912], [3.507, 3.239, 18.048], [8.569, 2.104, 22.5], [-0.377, 3.211, 17.903], [3.321, 8.502, 22.077], [6.819, 1.779, 20.686], [3.634, 1.245, 17.591], [5.07, 5.915, 20.978], [5.272, 7.516, 15.009], [1.617, 1.393, 18.285], [6.772, 5.585, 16.921], [7.922, 8.204, 15.429], [1.57, 7.355, 22.502], [2.341, 6.631, 14.614], [5.069, 0.666, 20.976], [8.57, 7.355, 22.502], [3.273, 7.062, 17.05], [1.581, 8.411, 19.0], [3.318, 4.501, 20.495], [-0.224, 7.962, 18.523], [6.82, 9.752, 20.49], [3.26, 8.287, 15.447], [3.318, 9.752, 20.493], [0.097, 7.134, 16.743], [1.568, 9.797, 22.45], [1.57, 0.666, 20.977], [-0.179, 7.03, 20.687], [8.57, 0.667, 20.975], [5.07, 2.106, 22.501], [5.07, 4.547, 22.452], [5.149, 0.711, 18.794], [8.65, 5.932, 18.789], [6.82, 3.251, 22.077], [3.32, 1.779, 20.687], [2.801, 9.264, 12.317], [3.32, 7.028, 20.69], [6.818, 4.502, 20.493], [1.567, 4.546, 22.453], [8.512, 4.378, 17.394], [8.57, 5.916, 20.977], [6.808, 6.931, 18.383], [1.785, 4.444, 16.47], [6.726, 2.045, 14.658], [-0.372, 1.079, 17.695], [1.561, 3.848, 18.341], [8.57, 4.545, 22.45], [-0.278, 9.623, 17.2], [6.883, 10.09, 18.403], [5.071, 9.797, 22.449], [0.641, 5.803, 15.433], [9.966, 8.722, 15.2], [3.32, 3.251, 22.078], [2.409, 0.557, 13.706], [5.292, 4.241, 14.854], [9.488, 9.688, 13.547], [9.215, 4.925, 15.681], [6.846, 0.221, 16.432], [0.545, 2.561, 10.062], [4.267, 5.001, 16.789], [1.51, 9.258, 14.885], [1.745, 7.323, 12.372], [7.137, 6.054, 14.534]]}, "notes_on_the_results": {"known_limit": "Where our DFT code holds a lanthanide's 4f shell in the core, it uses pslibrary's PAW files with an added f projector. That projector was set by agreement with VASP, so a repeat in VASP isn't wholly independent. "}, "run_times": ["melt and quench of 2 cells with the learned potential PET-MAD, 64 runs (154 atoms): 2,827 to 5,290 s each on 4 vCPUs (AMD EPYC).", "r²SCAN relaxation in our DFT code, 128 runs (154 atoms): 116 to 854 s each on 16 vCPUs (AMD EPYC, Intel Xeon).", "HSE06 single point in our DFT code, 4 runs (154 atoms): 492 to 603 s each on 16 vCPUs (AMD EPYC)."]}